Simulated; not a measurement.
{"series": "Guests put into the same voids of amorphous Ru₅₀Ta₅₀, in which only the guest changes", "guest": "Nb", "host": "amorphous Ru₅₀Ta₅₀", "what": "One extra Nb atom, put in turn into each cell's roomiest void and the roomiest that lies 4.5 Å or more from that, and the lowest way that was found out of the place in which it comes to rest. That can be the site of a host atom, which it has pushed away. These are single hops, often uphill or with neighbours moving too, and not a path across the film.", "method": "Plane-wave PAW DFT in our DFT code, in neutral cells at the host's own lattice, with a Gaussian smearing of 0.1 eV and no vibrational terms. r²SCAN relaxed the atoms to about 0.025 eV/Å, and ran climbing-image elastic bands to 0.06, at the one k-point (¼, ¼, ¼) and without the program's default test that a top has only one unstable direction. Its energies are single points with a search for lower electronic states, on a shifted 2×2×2 mesh, with a smooth cutoff centred on 510 eV, and are extrapolated to no smearing. PBEsol and RPBE have the same structures, scaled to the host's volume in that functional, with no relaxation or search of their own, so a very low barrier can come out negative. They start from r²SCAN's state, or for a foreign guest from V to Ni afresh, with a moment on it.", "search": "The learned potential PET-MAD-S 1.6 let the guest fall, up to six times, to any lower state that it found within 2 Å or behind a barrier under 0.3 eV. It then pulled it in up to 16 directions until it rested in a well 2 Å or more away, and relaxed up to six of those paths. r²SCAN ran up to four of the lowest. From r²SCAN's start, another learned potential then made bands to up to 32 points around the guest, and r²SCAN ran up to three of the lowest. Where r²SCAN met a lower start, both searches proposed again from there, for up to six rounds in all. r²SCAN's lowest band from the last start that moves the guest 1.8 Å or more is given, with any that ends in a well preferred.", "definitions": "The solution energy is the cell's with the guest, less the host's and that of an atom of the guest's element. Where the host relaxed to a lower state once the guest was taken out, that state is the reference (host_settled_by_eV). The barrier is the path's top over its start, and the top over the element is the sum of those two. Any settling of the glass along the path counts in its top and end. An element's reference is its crystal, relaxed in each functional: body-centred cubic Nb. A rate is (kT/h) exp(−barrier/kT), with that prefactor assumed, for a guest that is already at the start. It ignores the hop back, and so is no rate of diffusion. Neighbours lie within 0.45 Å of the sum of the two covalent radii. Charges and volumes are Bader's, and are null where the program warned of unstable basins at or beside the guest, and for Be, whose charges proved erratic. Moments are Hirshfeld's, and in a host that is otherwise no magnet a small one on the cell alone may be an artefact. atoms_near lists those within 3.6 Å of the guest, by their x, y and z from it in Å. band is at the one k-point, and gives each image's distance of the guest from its start in Å, and its energy in eV. Of the other bands, an unfinished one was usually stopped as too high, so its top is no saddle, and one to no well ends under 0.05 eV below its top. band's_warnings are the program's own codes. estimated_change_at_a_relaxed_volume_eV comes from the pressures and the bulk modulus, and isn't included in any value.", "lab_check": "This missed its check. In 16 scored cases in glasses of metals alone, the main method's mean barrier was on average 48% from the measured activation energy of diffusion (Hahn et al., 1987; Dörner and Mehrer, 1991; Sharma et al., 1994; Faupel et al., 2003; Rigoni et al., 2024), and too low in all, where our mark was 20%. So these single hops' barriers and rates shouldn't be taken for those of long-range diffusion. Changes between guests in one glass were off by a mean of 0.18 eV, or 65% of their measured size, and 8 of the 8 over 0.3 eV had the right sign. Ag's mean barrier in CuZr was 32% over a doubtful measurement that we had set aside beforehand. No solution energy was checked.", "known_errors": "Sites differ, so in nitrides and carbides a case's mean solution energy has a standard error of about 0.24 eV (34% of its typical size), and its mean barrier one of 0.23 eV (18%). In other hosts those are 0.16 eV (26%) and 0.18 eV (16%). A missed path leaves a barrier too high, and a missed site leaves a solution energy too high and usually its barrier too low. A settling of the glass that no run exposed counts as binding, and leaves a solution energy too low. The later rounds of the search lowered the first round's top by over 0.1 eV in 161 of 791 voids. In 5% of hops the motion across the top is chiefly the host's, so the barrier of the guest's own step may differ. In 15 cases, a search twice as hard from another seed moved 90 solution energies by a mean of 0.24 eV (31% of their mean size): 22 down and 14 up by over 0.1 eV, and at worst by 2.0. It moved 88 barriers by a mean of 0.29 eV (22% of their mean size): 22 down and 24 up by over 0.1 eV, and at worst by 2.5. It moved those 15 cases' mean barriers by a mean of 0.16 eV (12% of their mean size). Going from the one k-point to the mesh moved 1309 barriers of voids and vacancies by a mean of 0.05 eV (5% of their mean size), and a 3×3×3 mesh then moved 16 voids' barriers by a mean of 0.02 eV (1% of their mean size). VASP's r²SCAN, on the same structures, differed from 23 barriers by a mean of 0.005 eV (0.5% of their mean size). The test of a top's order left 13 voids' barriers unchanged, 12 of them in metallic glasses. Three more, in trial cells of nitrides, gave no comparison, as the repeat found a lower start. No larger cell was tried.", "the_host": {"cells": "3 periodic cells with no surface, chosen from four or five for a low energy and no strong Bragg peak, though so small a cell can be partly ordered or demixed. Learned potentials quenched them from the melt (NEP89, under 1 GPa, at about 9 K/ps; PET-MAD-S 1.6 at about 60 and 70 K/ps). The learned PET-MAD-S 1.6 annealed each briefly and kept whichever of 550 or more local disturbances, swaps of unlike atoms among them, lowered it, and r²SCAN relaxed it to about zero stress. Such a glass can still settle further, and a deposited film can be more porous, less pure or crystalline.", "atoms_in_a_cell": {"Ru": 50, "Ta": 50}, "in_r²SCAN_without_spin": {"density_g_cm3": 14.5, "one_cell's_rough_bulk_modulus_GPa": 250, "states_at_the_Fermi_level_per_eV_and_atom": 0.72, "mean_Bader_charges_e": {"Ru": -1.0, "Ta": 1.0}}}, "over_the_voids": {"solution_energy_eV": {"count": 6, "mean": {"r²SCAN": 0.74, "PBEsol": 0.68, "RPBE": 0.68}, "r²SCAN's_range": [-0.12, 1.55], "r²SCAN's_standard_error": 0.24, "methods'_agreement_beyond_0.05_eV": {"on_each_member's_sign": {"agree": 6, "disagree": 0}, "on_each_pair's_order": {"agree": 14, "disagree": 0, "too_close_to_tell": 1}}}, "barrier_eV": {"count": 6, "mean": {"r²SCAN": 1.46, "PBEsol": 1.45, "RPBE": 1.34}, "r²SCAN's_range": [0.34, 2.32], "r²SCAN's_standard_error": 0.32, "methods'_agreement_beyond_0.05_eV": {"on_each_member's_sign": {"agree": 6, "disagree": 0}, "on_each_pair's_order": {"agree": 13, "disagree": 0, "too_close_to_tell": 2}}}, "top_over_the_element_eV": {"count": 6, "mean": {"r²SCAN": 2.19, "PBEsol": 2.12, "RPBE": 2.01}, "r²SCAN's_range": [1.49, 2.81], "r²SCAN's_standard_error": 0.21, "methods'_agreement_beyond_0.05_eV": {"on_each_member's_sign": {"agree": 6, "disagree": 0}, "on_each_pair's_order": {"agree": 13, "disagree": 0, "too_close_to_tell": 2}}}}, "voids": [{"cell": 1, "solution_energy_eV": {"r²SCAN": -0.12, "PBEsol": -0.19, "RPBE": -0.11}, "barrier_eV": {"r²SCAN": 2.32, "PBEsol": 2.23, "RPBE": 2.09}, "top_over_the_element_eV": {"r²SCAN": 2.19, "PBEsol": 2.04, "RPBE": 1.98}, "end_over_start_eV": {"r²SCAN": 1.38, "PBEsol": 1.32, "RPBE": 1.2}, "log10_of_the_hop's_rate_per_s": {"100 °C": {"r²SCAN": -18.4, "PBEsol": -17.2, "RPBE": -15.4, "spread": 3.0}, "400 °C": {"r²SCAN": -4.2, "PBEsol": -3.6, "RPBE": -2.5, "spread": 1.7}}, "in_r²SCAN": {"start's_distance_from_the_void_Å": 1.1, "at_the_start": {"neighbours": {"Ru": {"count": 7, "shortest_Å": 2.35, "mean_Å": 2.83}, "Ta": {"count": 7, "shortest_Å": 2.64, "mean_Å": 3.02}}, "charge_e": 0.79, "volume_Å³": 13.7, "moment_μB": 0.0, "atoms_near": "Ru 1.20 -1.70 1.08; Ta -1.59 1.83 -1.05; Ru -1.50 -0.92 -2.10; Ru 2.01 1.76 -0.66; Ru 0.86 0.88 2.53; Ta 0.84 0.33 -2.68; Ta -1.07 -0.91 2.47; Ru -2.86 -0.58 0.33; Ta -1.28 -2.78 0.08; Ta 0.08 2.91 1.00; Ru 0.93 -2.43 -1.72; Ru -1.90 1.55 1.95; Ta 2.91 -1.09 -0.97; Ta 3.09 0.40 1.44"}, "host_atoms_displaced_over_1_Å_at_the_start": {}, "rise_in_the_cell's_pressure_on_insertion_GPa": 2.45, "estimated_change_at_a_relaxed_volume_eV": {"solution_energy": -0.12, "barrier": -0.12}, "at_the_top": {"neighbours": {"Ru": {"count": 6, "shortest_Å": 2.56, "mean_Å": 2.93}, "Ta": {"count": 9, "shortest_Å": 2.73, "mean_Å": 3.27}}, "charge_e": 0.87, "volume_Å³": 15.3, "moment_μB": 0.0, "atoms_near": "Ru -1.08 -2.08 1.03; Ru 0.15 1.39 2.24; Ru 0.57 -1.04 -2.43; Ta 0.74 1.93 -1.79; Ta 1.03 -1.15 2.30; Ru -1.61 0.78 -2.19; Ta 0.92 -2.89 -0.48; Ta -2.35 2.06 -0.03; Ta -2.00 -0.18 2.54; Ru 2.97 -1.35 0.36; Ta 1.84 2.78 0.71; Ru 2.86 0.78 1.92"}, "moving_most_across_the_top": "Ru, 2.6 Å from the guest", "at_the_end": {"neighbours": {"Ru": {"count": 5, "shortest_Å": 2.7, "mean_Å": 2.84}, "Ta": {"count": 7, "shortest_Å": 2.85, "mean_Å": 2.96}}, "charge_e": 0.75, "volume_Å³": 15.2, "moment_μB": 0.0}, "jump_Å": 2.86, "neighbours_left_behind": 8, "other_atoms_that_moved_over_1_Å": ["Ru 2.6", "Ru 1.6"], "band": [[0.0, 0.0], [0.2, 0.28], [0.6, 0.71], [0.9, 0.63], [1.1, 0.44], [1.3, 1.09], [1.8, 2.0], [2.0, 2.12], [2.3, 2.01], [2.6, 1.56], [2.9, 1.32]], "other_bands'_tops_eV": ["2.12", "2.22", "1.76 (to no well)", "2.48 (unfinished)"], "moved_with_spin": false, "rise_in_the_cell's_pressure_from_start_to_top_GPa": 1.05}}, {"cell": 1, "solution_energy_eV": {"r²SCAN": 1.22, "PBEsol": 1.27, "RPBE": 1.21}, "barrier_eV": {"r²SCAN": 1.57, "PBEsol": 1.44, "RPBE": 1.34}, "top_over_the_element_eV": {"r²SCAN": 2.79, "PBEsol": 2.71, "RPBE": 2.55}, "end_over_start_eV": {"r²SCAN": 1.07, "PBEsol": 0.87, "RPBE": 0.81}, "log10_of_the_hop's_rate_per_s": {"100 °C": {"r²SCAN": -8.3, "PBEsol": -6.6, "RPBE": -5.2, "spread": 3.1}, "400 °C": {"r²SCAN": 1.4, "PBEsol": 2.3, "RPBE": 3.1, "spread": 1.7}}, "in_r²SCAN": {"start's_distance_from_the_void_Å": 1.0, "at_the_start": {"neighbours": {"Ru": {"count": 6, "shortest_Å": 2.67, "mean_Å": 2.91}, "Ta": {"count": 8, "shortest_Å": 2.54, "mean_Å": 3.1}}, "charge_e": 0.67, "volume_Å³": 14.7, "moment_μB": 0.0, "atoms_near": "Ta -2.42 0.40 0.67; Ta 2.44 -0.77 0.14; Ru -0.66 -0.36 2.56; Ru -0.67 2.59 0.16; Ru -0.54 -0.99 -2.44; Ta 1.01 1.13 -2.50; Ru -1.73 -2.36 0.18; Ru 0.93 -2.46 1.57; Ta 0.45 -2.92 -1.00; Ta 2.02 2.43 0.09; Ta -1.98 1.70 -2.02; Ru 2.28 0.08 2.53; Ta 0.47 2.06 2.73; Ru 2.26 -1.41 -2.41"}, "host_atoms_displaced_over_1_Å_at_the_start": {"Ru": 2, "Ta": 1}, "rise_in_the_cell's_pressure_on_insertion_GPa": 3.13, "estimated_change_at_a_relaxed_volume_eV": {"solution_energy": -0.19, "barrier": -0.06}, "at_the_top": {"neighbours": {"Ru": {"count": 7, "shortest_Å": 2.36, "mean_Å": 2.8}, "Ta": {"count": 5, "shortest_Å": 2.57, "mean_Å": 3.17}}, "charge_e": 0.83, "volume_Å³": 14.2, "moment_μB": 0.0, "atoms_near": "Ru -0.36 2.31 -0.37; Ru -1.22 0.22 2.15; Ru 1.20 -0.99 -2.03; Ta 1.51 -2.01 0.53; Ru -1.60 -1.34 -1.55; Ru 2.63 1.02 -0.73; Ta -2.68 1.32 -0.28; Ta -1.37 -2.57 1.04; Ru -1.28 0.98 -2.69; Ru 1.45 -0.19 3.20; Ru -3.39 -1.06 0.45; Ta 2.65 1.65 1.76"}, "moving_most_across_the_top": "the guest", "at_the_end": {"neighbours": {"Ru": {"count": 6, "shortest_Å": 2.44, "mean_Å": 2.68}, "Ta": {"count": 6, "shortest_Å": 2.65, "mean_Å": 3.06}}, "charge_e": 0.91, "volume_Å³": 13.6, "moment_μB": 0.0}, "jump_Å": 3.84, "neighbours_left_behind": 10, "other_atoms_that_moved_over_1_Å": ["Ta 1.8", "Ru 1.7", "Ru 1.6", "Ta 1.3"], "band": [[0.0, 0.0], [0.3, 0.28], [0.8, 0.71], [1.0, 0.09], [1.2, 0.11], [1.6, 0.48], [2.1, 0.81], [2.5, 1.17], [3.0, 1.43], [3.5, 1.32], [3.8, 0.95]], "band's_warnings": ["neb_end_point"], "other_bands'_tops_eV": ["1.47", "1.59 (unfinished)", "1.82 (unfinished)", "3.20 (unfinished)"], "moved_with_spin": false, "rise_in_the_cell's_pressure_from_start_to_top_GPa": 0.46}}, {"cell": 2, "took_the_site_of_a_host_atom": "Ru", "solution_energy_eV": {"r²SCAN": 0.56, "PBEsol": 0.43, "RPBE": 0.46}, "barrier_eV": {"r²SCAN": 2.25, "PBEsol": 2.24, "RPBE": 2.14}, "top_over_the_element_eV": {"r²SCAN": 2.81, "PBEsol": 2.67, "RPBE": 2.6}, "end_over_start_eV": {"r²SCAN": 0.69, "PBEsol": 0.65, "RPBE": 0.66}, "log10_of_the_hop's_rate_per_s": {"100 °C": {"r²SCAN": -17.6, "PBEsol": -17.3, "RPBE": -16.0, "spread": 1.6}, "400 °C": {"r²SCAN": -3.7, "PBEsol": -3.6, "RPBE": -2.9, "spread": 0.8}}, "in_r²SCAN": {"start's_distance_from_the_void_Å": 1.6, "at_the_start": {"neighbours": {"Ru": {"count": 6, "shortest_Å": 2.59, "mean_Å": 2.83}, "Ta": {"count": 6, "shortest_Å": 2.66, "mean_Å": 2.82}}, "charge_e": 0.47, "volume_Å³": 14.7, "moment_μB": 0.0, "atoms_near": "Ru 2.19 1.23 -0.64; Ru -0.14 2.56 -0.58; Ta -1.60 -1.49 -1.51; Ta 1.26 -1.41 -1.91; Ta -1.34 1.63 1.73; Ru 1.20 1.58 1.90; Ta 0.39 -2.81 0.66; Ta -2.07 -1.42 1.50; Ru -0.18 -0.43 2.93; Ru -2.61 1.35 -0.66; Ta 2.78 -0.88 0.84; Ru -0.93 0.96 -2.75"}, "host_atoms_displaced_over_1_Å_at_the_start": {"Ru": 1}, "rise_in_the_cell's_pressure_on_insertion_GPa": 2.9, "estimated_change_at_a_relaxed_volume_eV": {"solution_energy": -0.18, "barrier": -0.07}, "at_the_top": {"neighbours": {"Ru": {"count": 8, "shortest_Å": 2.43, "mean_Å": 2.8}, "Ta": {"count": 7, "shortest_Å": 2.95, "mean_Å": 3.42}}, "charge_e": 1.11, "volume_Å³": 13.9, "moment_μB": 0.0, "atoms_near": "Ru 0.29 1.78 -1.63; Ru 1.85 0.37 1.67; Ru 0.62 -2.00 1.52; Ru -2.05 -1.21 1.30; Ru -2.20 0.55 -1.49; Ru 2.58 0.14 -1.18; Ta -1.00 -2.08 -1.84; Ru -0.18 2.81 1.17; Ta -2.72 1.02 1.40; Ta -0.49 -0.30 3.34; Ta 2.41 2.50 0.34; Ru -0.38 -0.08 -3.50; Ta 1.70 -2.00 -2.38; Ta -2.06 2.91 -0.46"}, "moving_most_across_the_top": "the guest", "at_the_end": {"neighbours": {"Ru": {"count": 7, "shortest_Å": 2.4, "mean_Å": 2.62}, "Ta": {"count": 6, "shortest_Å": 3.01, "mean_Å": 3.28}}, "charge_e": 1.11, "volume_Å³": 12.9, "moment_μB": 0.0}, "jump_Å": 1.91, "neighbours_left_behind": 5, "other_atoms_that_moved_over_1_Å": ["Ru 2.2", "Ta 2.2", "Ru 1.4", "Ta 1.3", "Ta 1.1"], "band": [[0.0, 0.0], [0.1, 0.15], [0.2, 0.52], [0.4, 0.82], [0.5, 1.87], [0.6, 1.97], [0.8, 1.99], [1.3, 2.16], [1.7, 1.82], [1.8, 1.06], [1.9, 0.65]], "other_bands'_tops_eV": ["2.34", "2.33 (unfinished)", "2.68 (unfinished)", "2.72 (unfinished)", "2.85 (unfinished)"], "moved_with_spin": false, "rise_in_the_cell's_pressure_from_start_to_top_GPa": 0.51}}, {"cell": 2, "solution_energy_eV": {"r²SCAN": 1.55, "PBEsol": 1.51, "RPBE": 1.44}, "barrier_eV": {"r²SCAN": 0.34, "PBEsol": 0.4, "RPBE": 0.34}, "top_over_the_element_eV": {"r²SCAN": 1.89, "PBEsol": 1.92, "RPBE": 1.78}, "end_over_start_eV": {"r²SCAN": -0.46, "PBEsol": -0.37, "RPBE": -0.4}, "log10_of_the_hop's_rate_per_s": {"100 °C": {"r²SCAN": 8.4, "PBEsol": 7.5, "RPBE": 8.3, "spread": 0.9}, "400 °C": {"r²SCAN": 10.6, "PBEsol": 10.1, "RPBE": 10.6, "spread": 0.5}}, "in_r²SCAN": {"start's_distance_from_the_void_Å": 1.1, "at_the_start": {"neighbours": {"Ru": {"count": 6, "shortest_Å": 2.55, "mean_Å": 2.84}, "Ta": {"count": 7, "shortest_Å": 2.7, "mean_Å": 2.99}}, "charge_e": 0.78, "volume_Å³": 14.3, "moment_μB": 0.0, "atoms_near": "Ru 2.01 -0.22 1.55; Ru -0.06 -2.38 -1.04; Ru -0.04 2.15 -1.58; Ta -2.31 0.29 -1.36; Ta -0.70 -1.86 1.91; Ta 1.06 2.42 1.02; Ru -1.91 2.16 0.59; Ru 2.52 -1.17 -1.29; Ta 2.39 1.29 -1.50; Ta 0.23 -0.57 -3.04; Ta -1.35 0.66 2.73; Ru -2.61 -1.91 0.07; Ta 1.96 -2.66 0.56"}, "host_atoms_displaced_over_1_Å_at_the_start": {"Ru": 1, "Ta": 1}, "rise_in_the_cell's_pressure_on_insertion_GPa": 3.1, "estimated_change_at_a_relaxed_volume_eV": {"solution_energy": -0.21, "barrier": -0.04}, "at_the_top": {"neighbours": {"Ru": {"count": 5, "shortest_Å": 2.44, "mean_Å": 2.67}, "Ta": {"count": 7, "shortest_Å": 2.73, "mean_Å": 3.06}}, "charge_e": 0.81, "volume_Å³": 14.0, "moment_μB": 0.0, "atoms_near": "Ru 1.66 -1.63 -0.75; Ru 0.24 0.22 2.52; Ru -1.20 2.10 -1.11; Ru -1.27 -2.33 -0.42; Ta 1.33 1.80 -1.57; Ta -1.96 -0.95 1.72; Ta -1.05 -0.73 -2.62; Ta -0.32 2.53 1.48; Ru 2.41 1.66 0.76; Ta 0.58 -2.62 1.44; Ta -3.31 0.09 -0.61; Ru 1.49 -0.20 -3.24"}, "moving_most_across_the_top": "Ru, 2.4 Å from the guest", "at_the_end": {"neighbours": {"Ru": {"count": 7, "shortest_Å": 2.42, "mean_Å": 2.84}, "Ta": {"count": 6, "shortest_Å": 2.77, "mean_Å": 3.03}}, "charge_e": 0.99, "volume_Å³": 14.1, "moment_μB": 0.0}, "jump_Å": 2.02, "neighbours_left_behind": 4, "other_atoms_that_moved_over_1_Å": ["Ta 1.7", "Ru 1.2", "Ta 1.1", "Ru 1.1"], "band": [[0.0, 0.0], [0.1, 0.1], [0.2, 0.11], [0.2, 0.31], [0.5, 0.28], [0.9, 0.16], [1.0, 0.26], [1.2, 0.3], [1.4, 0.42], [1.8, -0.24], [2.0, -0.49]], "other_bands'_tops_eV": ["1.15 (unfinished)", "1.33 (unfinished)", "1.59 (unfinished)", "3.77 (unfinished)"], "moved_with_spin": false, "rise_in_the_cell's_pressure_from_start_to_top_GPa": 0.28}}, {"cell": 3, "solution_energy_eV": {"r²SCAN": 0.51, "PBEsol": 0.48, "RPBE": 0.46}, "barrier_eV": {"r²SCAN": 1.47, "PBEsol": 1.43, "RPBE": 1.35}, "top_over_the_element_eV": {"r²SCAN": 1.98, "PBEsol": 1.9, "RPBE": 1.81}, "end_over_start_eV": {"r²SCAN": 1.38, "PBEsol": 1.34, "RPBE": 1.25}, "log10_of_the_hop's_rate_per_s": {"100 °C": {"r²SCAN": -7.0, "PBEsol": -6.4, "RPBE": -5.3, "spread": 1.7}, "400 °C": {"r²SCAN": 2.1, "PBEsol": 2.5, "RPBE": 3.0, "spread": 0.9}}, "in_r²SCAN": {"start's_distance_from_the_void_Å": 3.3, "at_the_start": {"neighbours": {"Ru": {"count": 6, "shortest_Å": 2.52, "mean_Å": 3.06}, "Ta": {"count": 8, "shortest_Å": 2.68, "mean_Å": 3.01}}, "charge_e": 0.51, "volume_Å³": 15.4, "moment_μB": 0.0, "atoms_near": "Ru -1.50 1.59 1.25; Ru -0.10 0.46 -2.52; Ta 0.44 -0.56 2.59; Ta 0.99 2.57 -0.34; Ta -2.61 0.35 -1.08; Ta 2.76 0.12 0.84; Ta 1.77 -1.32 -1.86; Ta -1.35 -2.40 0.94; Ru 1.37 1.92 2.23; Ta -1.46 -2.14 -2.03; Ru 1.85 -2.58 0.92; Ru -1.29 2.75 -1.43; Ru 2.73 1.14 -1.64"}, "host_atoms_displaced_over_1_Å_at_the_start": {"Ta": 1}, "rise_in_the_cell's_pressure_on_insertion_GPa": 2.51, "estimated_change_at_a_relaxed_volume_eV": {"solution_energy": -0.13, "barrier": -0.09}, "at_the_top": {"neighbours": {"Ru": {"count": 3, "shortest_Å": 2.69, "mean_Å": 2.78}, "Ta": {"count": 9, "shortest_Å": 2.39, "mean_Å": 2.99}}, "charge_e": 0.29, "volume_Å³": 15.5, "moment_μB": 0.0, "atoms_near": "Ta 1.33 -1.99 0.17; Ta -0.38 1.73 -1.83; Ru -2.01 1.65 0.67; Ta -0.39 0.86 2.56; Ru -1.47 -2.08 -1.09; Ta 2.44 0.45 1.34; Ta 0.57 -1.10 -2.60; Ru 0.63 2.72 0.73; Ta -2.94 -0.08 -1.00; Ta -2.31 -1.30 1.68; Ta 0.21 -2.01 2.95"}, "moving_most_across_the_top": "the guest", "at_the_end": {"neighbours": {"Ru": {"count": 4, "shortest_Å": 2.56, "mean_Å": 2.92}, "Ta": {"count": 8, "shortest_Å": 2.48, "mean_Å": 2.86}}, "charge_e": 0.28, "volume_Å³": 15.3, "moment_μB": 0.0}, "jump_Å": 2.85, "neighbours_left_behind": 8, "other_atoms_that_moved_over_1_Å": ["Ta 1.0"], "band": [[0.0, 0.0], [0.0, 0.18], [0.1, 0.42], [0.5, 0.9], [1.2, 0.91], [1.4, 0.81], [1.4, 0.77], [1.4, 0.86], [2.1, 1.36], [2.4, 1.38], [2.9, 1.26]], "other_bands'_tops_eV": ["1.38", "1.52", "2.36 (unfinished)", "3.39 (unfinished)"], "moved_with_spin": false, "rise_in_the_cell's_pressure_from_start_to_top_GPa": 0.77}}, {"cell": 3, "took_the_site_of_a_host_atom": "Ru", "doubts": ["Some of these results are doubtful; see the notes after them."], "solution_energy_eV": {"r²SCAN": 0.7, "PBEsol": 0.55, "RPBE": 0.59}, "barrier_eV": {"r²SCAN": 0.79, "PBEsol": 0.95, "RPBE": 0.76}, "top_over_the_element_eV": {"r²SCAN": 1.49, "PBEsol": 1.5, "RPBE": 1.35}, "end_over_start_eV": {"r²SCAN": 0.55, "PBEsol": 0.72, "RPBE": 0.57}, "log10_of_the_hop's_rate_per_s": {"100 °C": {"r²SCAN": 2.2, "PBEsol": 0.0, "RPBE": 2.7, "spread": 2.7}, "400 °C": {"r²SCAN": 7.2, "PBEsol": 6.0, "RPBE": 7.5, "spread": 1.5}}, "in_r²SCAN": {"start's_distance_from_the_void_Å": 1.6, "at_the_start": {"neighbours": {"Ru": {"count": 7, "shortest_Å": 2.57, "mean_Å": 2.87}, "Ta": {"count": 5, "shortest_Å": 2.6, "mean_Å": 2.88}}, "charge_e": 0.78, "volume_Å³": 14.1, "moment_μB": 0.0, "atoms_near": "Ru -2.50 0.06 0.57; Ru 2.49 0.65 0.11; Ta -0.69 -2.23 1.14; Ru 0.81 2.13 -1.34; Ru -0.72 -1.80 -1.82; Ta 0.23 2.25 1.62; Ta 1.82 -0.59 -2.13; Ru 1.84 -1.22 2.10; Ta -1.68 2.49 -0.61; Ta -0.93 0.73 -2.86; Ru -1.14 0.42 3.06; Ru 1.21 -3.03 -0.46"}, "host_atoms_displaced_over_1_Å_at_the_start": {"Ru": 1, "Ta": 1}, "rise_in_the_cell's_pressure_on_insertion_GPa": 2.52, "estimated_change_at_a_relaxed_volume_eV": {"solution_energy": -0.13, "barrier": -0.08}, "at_the_top": {"neighbours": {"Ru": {"count": 6, "shortest_Å": 2.38, "mean_Å": 2.69}, "Ta": {"count": 6, "shortest_Å": 2.78, "mean_Å": 3.01}}, "charge_e": 0.85, "volume_Å³": 13.4, "moment_μB": 0.0, "atoms_near": "Ru -0.24 1.67 1.68; Ru -0.71 0.39 -2.34; Ru 2.21 -1.14 0.36; Ru -0.27 -2.44 1.07; Ta -0.19 -2.26 -1.61; Ta -2.70 -0.57 -0.58; Ta 1.02 -0.32 2.64; Ru 2.21 0.64 -1.76; Ta 0.20 2.78 -0.81; Ru -2.35 2.15 -0.31; Ta -1.68 -0.87 2.70; Ta 2.72 1.97 0.58"}, "moving_most_across_the_top": "Ru, 4.4 Å from the guest", "at_the_end": {"neighbours": {"Ru": {"count": 6, "shortest_Å": 2.35, "mean_Å": 2.7}, "Ta": {"count": 6, "shortest_Å": 2.67, "mean_Å": 2.96}}, "charge_e": 0.82, "volume_Å³": 13.2, "moment_μB": 0.0}, "jump_Å": 2.12, "neighbours_left_behind": 6, "other_atoms_that_moved_over_1_Å": ["Ru 1.8", "Ru 1.6", "Ta 1.2"], "band": [[0.0, 0.0], [0.3, 0.07], [0.5, 0.39], [1.3, 0.49], [1.4, 0.48], [1.5, 0.43], [1.8, 0.76], [2.0, 0.69], [2.1, 0.82], [2.1, 0.72], [2.1, 0.59]], "other_bands'_tops_eV": ["0.65 (to no well)", "1.04 (unfinished)", "1.04 (unfinished)", "3.39 (unfinished)"], "moved_with_spin": false, "rise_in_the_cell's_pressure_from_start_to_top_GPa": 0.67}, "notes_on_the_results": {"doubts": ["The motion across the top is chiefly that of other atoms, so the barrier of the hopping atom's own step may differ."]}}], "run_times": ["a search for paths on the learned potential PET-MAD-S 1.6 (101 atoms): 3,866 s on 16 vCPUs (AMD EPYC).", "r²SCAN relaxations and elastic bands in our DFT code, for a guest in a void, 12 runs (101 atoms): 66 to 172 s each on one H100.", "searches for saddles and their ends with a learned potential, and not DFT, 6 runs (101 atoms): 17 to 102 s each on one shared H100.", "searches for lower electronic states, and single points in r²SCAN, PBEsol and RPBE, in our DFT code, 6 runs (101 atoms): 161 to 185 s each on one H100.", "r²SCAN relaxation of an element's crystal in our DFT code (1 atoms): 9 s on 8 vCPUs (AMD EPYC).", "PBEsol relaxation of an element's crystal in our DFT code (1 atoms): 7 s on 8 vCPUs (AMD EPYC).", "RPBE relaxation of an element's crystal in our DFT code (1 atoms): 6 s on 8 vCPUs (AMD EPYC).", "searches for lower electronic states, and single points in r²SCAN, PBEsol and RPBE, in our DFT code, 3 runs (100 atoms): 46 to 56 s each on one H200."]}